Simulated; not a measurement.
{"formula": "La2MgGeO6", "space_group": "R-3", "property": "spin–orbit splittings at the band edges", "method": {"name": "r²SCAN with spin–orbit coupling", "program": "dft", "known_error": "In our tests on 11 semiconductors with no atom heavier than tellurium, r²SCAN's split-off energies were typically 5% under the measured ones (in Carrier and Wei, arXiv:cond-mat/0403409), while its gaps are usually too narrow, and its spin splittings have had only one test against measurement (Sakano et al., arXiv:1205.3005)."}, "notes": ["The bands, and so the gap, were made self-consistent with spin–orbit coupling, with no atom moved.", "The crystal has an inversion, which with time reversal keeps every level twofold, so no band's spins are split.", "Coordinates of k are in the reciprocal axes of the conventional cell.", "The remaining notes are on the crystal's structure and ground state.", "The gap in r²SCAN is typically 20 to 30% too narrow, by our tests."], "values": {"r²SCAN_gap_without_the_coupling_eV": 4.88, "r²SCAN_gap_with_the_coupling_eV": 4.87, "valence_top_at": "zone-boundary point k = (0.5, 0, 0.5)", "conduction_bottom_at": "Γ", "valence_spin_splitting_meV": 0, "valence_spin_splitting_coefficient_α_eV_Å": 0, "conduction_spin_splitting_meV": 0, "conduction_spin_splitting_coefficient_α_eV_Å": 0}, "structure": {"cell": {"a": 5.521, "c": 13.334}, "sites": [["La", "6c", 0, 0, 0.2506], ["Mg", "3a", 0, 0, 0], ["Ge", "3b", 0, 0, 0.5], ["O", "18f", 0.0148, 0.4495, 0.2477]], "relaxed_in": "r²SCAN", "starting_structure": "a measured one from the Crystallography Open Database"}, "ground_state": {"method": "r²SCAN", "program": "dft", "energy_above_hull_meV_per_atom": 0, "magnetic_order": "none"}, "notes_on_the_results": {"notes": ["Without the coupling, neither edge is a threefold level that lies clear of the other bands, so no split-off energy is given.", "The remaining notes are on the crystal's structure and ground state.", "The crystal's relaxation began in space group R3 with 10 atoms in the primitive cell, and ended within 0.03 Å of the higher symmetry of space group R-3."]}, "run_times": {"this_property": ["r²SCAN+SOC single point with band energies (10 atoms, 80 k-points, with a search for the band edges): 75 s on 16 vCPUs (Intel Xeon)."]}}